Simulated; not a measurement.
{"formula": "SrZrGeO5", "space_group": "C2/c", "property": "lattice thermal conductivity", "of": {"temperature_K": 600}, "method": {"name": "the phonons' Boltzmann equation with three-phonon, four-phonon and isotope scattering, and wave-like tunnelling between branches, on forces from r²SCAN", "program": "The DFT code, phono3py 4.13 and FourPhonon 1.3, with our own scripts for the force constants", "known_error": "In our tests near 300 K, some in PBEsol, crystals that were too anharmonic for this method or had imaginary modes came out at 0.3 to 4 times the measured value."}, "notes": ["The crystal is taken as perfectly ordered, and any mixing of its elements on one kind of site, as in a solid solution, would usually lower the conductivity, and greatly if their masses differ widely.", "Wavevectors q are in the reciprocal axes of the conventional cell.", "The remaining notes are on the crystal's structure and ground state.", "The gap in r²SCAN is typically 20 to 30% too narrow, by our tests."], "caution": "Some of these results are doubtful; see the notes after them.", "structure": {"cell": {"a": 6.985, "b": 9.364, "c": 7.526, "beta": 113.27}, "sites": [["Sr", "4e", 0, 0.3311, 0.25], ["Zr", "4a", 0, 0, 0], ["Ge", "4e", 0, 0.6822, 0.25], ["O", "4e", 0, 0.0754, 0.25], ["O", "8f", 0.1017, 0.2104, 0.6155], ["O", "8f", 0.184, 0.4344, 0.9128]], "relaxed_in": "r²SCAN", "starting_structure": "a calculated one from the Alexandria database"}, "values": {"conductivity_W_per_m_K": null}, "ground_state": {"method": "r²SCAN", "program": "dft", "energy_above_hull_meV_per_atom": 0, "magnetic_order": "none"}, "notes_on_the_results": {"notes": ["The conductivity isn't settled, since at 600 K the calculated widths of its phonons are on average 8.7% of their frequencies, and we trust this perturbation theory only up to 8%. The fitted force constants give no imaginary phonon.", "The solution itself came to 1.59 W/(m K), as a mean over directions. That and the figures below may be far off, and count as no values. In our tests, crystals that were too anharmonic mostly came out at 0.4 to 0.9 times their measured conductivities, but CuI at 4 times. The force constants were fitted to the forces in 86 randomly displaced supercells, with Born charges found by perturbation theory with r²SCAN.", "By direction, the solution came to 1.63 W/(m K) along a, 1.42 along b and 1.56 along c, and its principal values are 1.42, 1.47 and 1.89. The lowest lies along b.", "The heat capacity is 2.71 MJ/(m³ K). In displacements as large as classical thermal motion's, the cubic forces are 22% of the harmonic ones. The strongest bonds set that figure, which says little of a loosely held atom. Over all the modes, most of which carry little heat, the phonons' widths are on average 8.7% of their frequencies. Four-phonon collisions make 23% of the scattering of those that carry the heat.", "Half of the heat is carried by phonons below 97 cm⁻¹, and nine tenths below 579, in a spectrum that reaches 856. Half is carried by free paths of over 1.5 nm, in modes that hold 2.8% of the heat capacity. Half is carried by phonons that are faster than 2.8 km/s, and half by those that live longer than 0.63 ps. These medians follow whichever modes still carry the heat, so more scattering can raise them.", "By frequency, in steps of 100 cm⁻¹ from zero, the shares of the heat are 51, 20, 7, 4, 3, 9 and 5%, with 1% above 700. By branch, counted from the lowest at each wavevector, the first 6 carry 10, 20, 8, 7, 7 and 3%, and the other 42 together 45%.", "These are the 8 modes with the largest shares of the heat on this mesh of 490 wavevectors, each with its number of equivalent wavevectors, its frequency, speed and lifetime, and their joint share: branch 2 at q = (0, 0, 1/7), ×2, 26 cm⁻¹, 5.0 km/s, 18 ps, 6.3%; branch 2 at q = (0, 1/5, 0), ×2, 26 cm⁻¹, 3.4 km/s, 16 ps, 2.9%; branch 1 at q = (0, 0, 1/7), ×2, 19 cm⁻¹, 3.4 km/s, 14 ps, 2.3%; branch 4 at q = (0, 1/5, 0), ×2, 52 cm⁻¹, 7.2 km/s, 2.5 ps, 2.1%; branch 2 at q = (1/7, 0, 0), ×2, 26 cm⁻¹, 3.4 km/s, 11 ps, 1.9%; branch 2 at q = (1/7, 0, −1/7), ×2, 32 cm⁻¹, 5.2 km/s, 4.2 ps, 1.8%; branch 2 at q = (1/7, 1/5, 0), ×4, 43 cm⁻¹, 4.0 km/s, 3.4 ps, 1.4%; branch 2 at q = (0, 1/5, 1/7), ×4, 36 cm⁻¹, 3.1 km/s, 5.2 ps, 1.3%. The modes nearest Γ also stand for the longer waves that the mesh misses, so their shares, and those of the lowest frequencies, depend on the mesh. The four-phonon rates are sampled at random, so the lifetime and share of a mode that is scattered mostly that way can be far off.", "It would be 22% higher without four-phonon scattering, the same with one isotope of each element, and the same by relaxation times, which treat every collision as resisting the flow. Tunnelling between modes gives 44% of it, or 0.70 W/(m K), which is left out of the shares of the heat above. Our own correction for the longest sound waves, which phono3py's mesh samples poorly, gives 6% of the conductivity. In grains of 100 nm, whose walls scatter every phonon, it is 1.50 W/(m K), or 94% as much. That includes 0.70 W/(m K) of tunnelling, which was calculated again with the walls' scattering added to the modes' widths. Of the heat in those grains, tunnelling aside, half is carried below 115 cm⁻¹ and nine tenths below 593, and the lowest three branches carry 32%. With tunnelling, the conductivity within such a grain is 1.52 W/(m K) along a, 1.36 along b and 1.51 along c. Tunnelling isn't calculated again for the mean values without four-phonon scattering and with one isotope of each element, but is held at 0.70 W/(m K).", "By the fitted force constants, the lowest optical mode at Γ is 52 cm⁻¹, moving the atoms mostly along c, with 66% of its kinetic energy on Sr, 17% on Zr and 13% on O; and the lowest mode of the waves that double the cell, at q = (1/2, 1/2, 0), is 37 cm⁻¹, moving the atoms mostly along c, with 80% of its kinetic energy on Sr. Under 40 cm⁻¹ the fit can be off by tens of cm⁻¹, and can hide a weak instability. A mode can be low because its atoms are heavy, so these shares needn't show which atom is held most loosely.", "At 600 K its phonons are strongly damped. Heat then also shifts their frequencies, which is left out, and can change the value by a third or more.", "A separate calculation of its harmonic spectrum, by frozen waves, found no imaginary mode at its own wavevectors."]}, "run_times": {"this_property": ["Drawing of randomly displaced supercells: 1 s on 4 vCPUs (AMD EPYC).", "r²SCAN single point, 68 runs: from 6 s (48 atoms, 9 k-points) to 18 s (80 atoms, 9 k-points) on 16 vCPUs (AMD EPYC), summing to 14 min.", "r²SCAN single point, 22 runs: from 13 s (48 atoms, 4 k-points) to 23 s (64 atoms, 4 k-points) on 4 vCPUs (AMD EPYC), summing to 6.8 min.", "r²SCAN DFPT permittivity and Born charges with their ground state (16 atoms, 45 k-points, further k-points of its own for the field's response): 20 s on 16 vCPUs (AMD EPYC).", "phono3py and FourPhonon, phonon Boltzmann transport with three-phonon scattering and randomly sampled four-phonon processes, after a fit of force constants to given forces (16 atoms, 490 three-phonon q-points): 8.0 min on 16 vCPUs (AMD EPYC).", "Together these used 6.5 vCPU-hours."]}}